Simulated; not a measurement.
{"formula": "SrPd2Sn2", "space_group": "I4/mmm", "property": "Bader charges", "method": {"name": "r²SCAN, with Bader's analysis of the density", "program": "our DFT code", "known_error": "In our tests on over 100 crystals, our DFT code's and VASP's mean charges of an element differed by 0.01 e in the median, and by about 0.3 e at most, in perchlorates, where our DFT code's match a calculation with all the electrons."}, "notes": ["A Bader charge is not an oxidation state: in a salt it's usually smaller, and in an alloy it also counts how the atoms share the space.", "Our own script averages the atoms' charges, and gives any maximum of the density on a bond between two like atoms of a non-metal or metalloid to those atoms.", "Electrons between the atoms, as in an electride, count as an atom's unless the density has a maximum there.", "The values leave out spin–orbit coupling."], "caution": "The crystal's structure or ground state is in some doubt; see the notes after the results.", "structure": {"cell": {"a": 4.697, "c": 10.821}, "sites": [["Sr", "2a", 0, 0, 0], ["Pd", "4d", 0, 0.5, 0.25], ["Sn", "4e", 0, 0, 0.3642]], "relaxed_in": "r²SCAN", "starting_structure": "a calculated one from the Alexandria database"}, "values": {"mean_charges_e": {"Sr": 1.45, "Pd": -0.77, "Sn": 0.04}, "mean_basin_volumes_Å3": {"Sr": 20.2, "Pd": 23.8, "Sn": 25.8}}, "ground_state": {"method": "r²SCAN", "program": "our DFT code", "energy_above_hull_meV_per_atom": 26, "magnetic_order": "none"}, "notes_on_the_results": {"notes": ["The remaining notes are on the crystal's structure and ground state.", "The crystal lies 26 meV per atom above another structure of this formula, one from OQMD in space group P2_1/m."]}, "run_times": {"this_property": ["Our DFT code, r²SCAN single point with Bader charges (5 atoms, 864 k-points): 24 s on 4 vCPUs (Intel Xeon)."]}}